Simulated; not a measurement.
{"material": "Cu(111) on LiGaO₂(010) (β-NaFeO₂ structure)", "family": "metal films on oxides and halides", "design": {"metal": "Cu(111)", "substrate": "LiGaO2(010)"}, "interface": "Cu(111) on LiGaO₂(010) (β-NaFeO₂ structure)", "metal_structure": "fcc", "model": "A clean film on a clean face, at 0 K. It is strained to a common cell with at least six of its atoms to a layer, and never to a smaller one or a multiple of that, even where the two lattices match, so it usually meets the face at many different sites. The work of adhesion is the work to part them, or twice the metal's surface energy if that is less. The contact angle follows from it by the Young–Dupré equation.", "method": "r²SCAN+rVV10 with PAW at 450 eV, in the DFT code. The learned potential PET-MAD searched for the face's reconstruction and the film's placing, and DFT relaxed the lowest that it found, with the ceramic's lower half held and the film's outer layers rigid. There is no dipole correction. Each material's crystal and surface energy, and an insulator's band edges, were calculated once beforehand, and aren't among this design's timed runs.", "check_against_measurements": {"summary": "The work of adhesion was compared with published wetting, mostly read at second hand (Harding 1970, Ogino 1973, Li 1992, Gladkikh 2015, and others). Nearly all is of liquid drops, whose works were divided by 0.78, the median ratio of the liquids' measured tensions to the calculated surface energies. On 46 pairs, changes were 0.73 J/m² off, against 0.84 for predicting none, but changes of substrate alone were no better than predicting none, and Fe, Co and Ni on silica came out about 1 J/m² too low. So the least change is supported only for a change of metal. A single contact angle, fitted to all pairs, does better, at 0.60. Pairs that reacted in the laboratory were left out, though some are allowed here, such as Ti on MgO. The angle was not scored, and the height and the barrier are unchecked. Three pairs that were found later, on Y₂O₃ and BaTiO₃, were missed by 0.4 to 0.6 J/m², and leave those figures nearly as they are. Only 16 of the listed crystals were compared, so the rest are unchecked, as are films of Sb, Bi and compounds.", "properties": {"work of adhesion": {"bar": "missed, with an error in a change of 0.73 J/m² where at most 0.45 was allowed, and 73% of signs right where 80% were needed", "least_change_taken_as_resolved": "0.8 J/m²"}}, "failed": {"a work of adhesion's change between two substrates": "an error in a change of 0.68 J/m², against a bar of 0.45 and 0.60 for predicting no change"}}, "work_of_adhesion_J_per_m2": 1.3, "work_to_part_J_per_m2": 1.3, "work_to_part_before_sides_relax_J_per_m2": 2.16, "work_to_part_by_PET_MAD_J_per_m2": 1.03, "given_back_as_sides_relax_J_per_m2": {"film": 0.26, "ceramic": 0.61}, "contact_angle_degrees": 107, "metal_surface_energy_J_per_m2": 1.85, "ceramic_surface_energy_mean_of_both_faces_J_per_m2": 1.57, "first_layer_above_highest_ceramic_atom_angstrom": 1.79, "first_layer_to_nearest_ceramic_atom": {"Cu–O": {"least_angstrom": 2.03, "mean_angstrom": 2.5, "film_atoms": 10, "film_atoms_near_the_least": 6, "near_means_within_angstrom": 0.35}, "Cu–Ga": {"least_angstrom": 2.38, "mean_angstrom": 2.86, "film_atoms": 10, "film_atoms_near_the_least": 5, "near_means_within_angstrom": 0.35}, "Cu–Li": {"least_angstrom": 2.48, "mean_angstrom": 3.09, "film_atoms": 10, "film_atoms_near_the_least": 3, "near_means_within_angstrom": 0.35}}, "in_the_top_angstrom_of_a_cell_of_the_bare_face": "2 O, 1 Li and 1 Ga", "area_angstrom2": 53.6, "film_principal_strains": [0.0468, -0.0677], "angle_as_laid_between_film_shortest_in_plane_bond_and_face_shortest_repeat_degrees": 0.0, "k_mesh": [5, 3, 1], "electron_barrier_with_HSE06_edges_eV": 1.73, "ceramic_HSE06_gap_on_its_mesh_eV": 5.12, "barrier_range_over_the_middle_atoms_eV": 0.23, "barrier_definition": "The bulk's HSE06 conduction edge, lined up on the electrostatic potential at the slab's middle atoms, less the slab's r²SCAN+rVV10 Fermi level. The range is the span of those atoms' line-ups. That span is between single sites of a thin, relaxed slab, and isn't the mean's error. In 173 test designs the innermost atoms alone moved the mean by at most about 0.25 eV.", "bulk_HSE06_and_r2SCAN_edges_seconds_on_16_CPUs": 58, "crystals": ["LiGaO₂ is indexed in Pna21, with a = 5.373 Å, b = 6.331 Å, c = 4.986 Å, as DFT relaxed it. It started from the Crystallography Open Database's entry 1526802, which PET-MAD relaxed first."], "structure_relaxed_by_PET_MAD": {"cell_angstrom": [[4.986, 0.0, 0.0], [0.0, 10.746, 0.0], [0.0, 0.0, 30.512]], "elements": ["O", "O", "Ga", "Ga", "Li", "Li", "O", "O", "O", "O", "Li", "Li", "Ga", "Ga", "O", "O", "O", "O", "Ga", "Ga", "Li", "Li", "O", "O", "O", "O", "Li", "Li", "Ga", "Ga", "O", "O", "O", "O", "Ga", "Ga", "Li", "Li", "O", "O", "O", "O", "Li", "Li", "Ga", "Ga", "O", "O", "O", "O", "Ga", "Ga", "Li", "Li", "O", "O", "O", "O", "Li", "Li", "Ga", "Ga", "O", "O", "Cu", "Cu", "Cu", "Cu", "Cu", "Cu", "Cu", "Cu", "Cu", "Cu", "Cu", "Cu", "Cu", "Cu", "Cu", "Cu", "Cu", "Cu", "Cu", "Cu", "Cu", "Cu", "Cu", "Cu", "Cu", "Cu", "Cu", "Cu", "Cu", "Cu", "Cu", "Cu", "Cu", "Cu", "Cu", "Cu", "Cu", "Cu", "Cu", "Cu"], "positions_angstrom": [[0.648, 4.988, 5.5], [0.648, 10.361, 5.5], [4.931, 3.453, 5.855], [4.931, 8.826, 5.855], [2.472, 4.929, 5.558], [2.472, 10.302, 5.558], [3.184, 3.11, 5.654], [3.184, 8.482, 5.654], [0.677, 2.325, 7.083], [0.677, 7.698, 7.083], [0.06, 0.525, 7.061], [0.06, 5.898, 7.061], [2.525, 2.236, 7.132], [2.525, 7.609, 7.132], [3.082, 0.49, 7.204], [3.082, 5.863, 7.204], [3.078, 3.174, 8.642], [3.078, 8.547, 8.642], [2.52, 4.931, 8.702], [2.52, 10.304, 8.702], [0.051, 3.132, 8.771], [0.051, 8.505, 8.771], [0.669, 5.002, 8.779], [0.669, 10.375, 8.779], [3.165, 0.38, 10.229], [3.165, 5.753, 10.229], [2.543, 2.248, 10.294], [2.543, 7.621, 10.294], [0.029, 0.447, 10.305], [0.029, 5.82, 10.305], [0.58, 2.203, 10.372], [0.58, 7.576, 10.372], [0.567, 4.898, 11.828], [0.573, 10.267, 11.822], [0.033, 3.134, 11.882], [0.033, 8.506, 11.88], [2.538, 4.937, 11.877], [2.541, 10.303, 11.871], [3.165, 3.072, 11.95], [3.166, 8.439, 11.959], [0.664, 2.325, 13.43], [0.664, 7.688, 13.42], [0.05, 0.447, 13.478], [0.033, 5.81, 13.497], [2.515, 2.236, 13.45], [2.514, 7.618, 13.467], [3.065, 0.48, 13.535], [3.046, 5.856, 13.564], [3.06, 3.175, 14.963], [3.075, 8.543, 14.986], [2.49, 4.917, 15.048], [2.541, 10.3, 15.044], [0.026, 3.12, 15.174], [0.049, 8.498, 15.111], [0.646, 4.986, 15.231], [0.693, 10.376, 15.178], [3.217, 0.474, 16.5], [3.145, 5.743, 16.578], [2.468, 2.198, 16.433], [2.488, 7.574, 16.504], [5.082, 0.377, 16.757], [5.023, 5.785, 16.791], [0.602, 2.189, 16.948], [0.569, 7.591, 16.801], [9.292, 13.304, 18.563], [6.733, 13.241, 18.797], [5.298, 15.421, 18.942], [7.779, 15.454, 18.47], [6.3, 17.566, 18.806], [4.887, 19.632, 18.237], [8.784, 17.587, 19.031], [7.36, 19.689, 18.944], [5.781, 10.93, 19.029], [8.257, 11.096, 18.658], [9.702, 12.01, 20.883], [7.258, 11.956, 20.845], [5.767, 14.098, 20.936], [8.253, 14.127, 20.608], [6.81, 16.236, 20.804], [5.257, 18.43, 20.865], [9.275, 16.241, 20.985], [7.732, 18.417, 20.973], [6.329, 20.533, 21.006], [8.854, 20.547, 20.718], [5.097, 10.578, 22.956], [7.59, 10.578, 22.956], [6.094, 12.727, 22.956], [8.587, 12.727, 22.956], [7.091, 14.876, 22.956], [5.595, 17.025, 22.956], [9.584, 14.876, 22.956], [8.088, 17.025, 22.956], [6.592, 19.174, 22.956], [9.086, 19.174, 22.956], [9.75, 13.443, 25.012], [7.257, 13.443, 25.012], [5.762, 15.592, 25.012], [8.255, 15.592, 25.012], [6.759, 17.742, 25.012], [5.263, 19.891, 25.012], [9.252, 17.742, 25.012], [7.756, 19.891, 25.012], [6.26, 11.294, 25.012], [8.753, 11.294, 25.012]]}, "structure_relaxed_by_DFT": {"cell_angstrom": [[4.986, 0.0, 0.0], [0.0, 10.746, 0.0], [0.0, 0.0, 30.512]], "elements": ["O", "O", "Ga", "Ga", "Li", "Li", "O", "O", "O", "O", "Li", "Li", "Ga", "Ga", "O", "O", "O", "O", "Ga", "Ga", "Li", "Li", "O", "O", "O", "O", "Li", "Li", "Ga", "Ga", "O", "O", "O", "O", "Ga", "Ga", "Li", "Li", "O", "O", "O", "O", "Li", "Li", "Ga", "Ga", "O", "O", "O", "O", "Ga", "Ga", "Li", "Li", "O", "O", "O", "O", "Li", "Li", "Ga", "Ga", "O", "O", "Cu", "Cu", "Cu", "Cu", "Cu", "Cu", "Cu", "Cu", "Cu", "Cu", "Cu", "Cu", "Cu", "Cu", "Cu", "Cu", "Cu", "Cu", "Cu", "Cu", "Cu", "Cu", "Cu", "Cu", "Cu", "Cu", "Cu", "Cu", "Cu", "Cu", "Cu", "Cu", "Cu", "Cu", "Cu", "Cu", "Cu", "Cu", "Cu", "Cu"], "positions_angstrom": [[0.648, 4.988, 5.5], [0.648, 10.361, 5.5], [4.931, 3.453, 5.855], [4.931, 8.826, 5.855], [2.472, 4.929, 5.558], [2.472, 10.302, 5.558], [3.184, 3.11, 5.654], [3.184, 8.482, 5.654], [0.677, 2.325, 7.083], [0.677, 7.698, 7.083], [0.06, 0.525, 7.061], [0.06, 5.898, 7.061], [2.525, 2.236, 7.132], [2.525, 7.609, 7.132], [3.082, 0.49, 7.204], [3.082, 5.863, 7.204], [3.078, 3.174, 8.642], [3.078, 8.547, 8.642], [2.52, 4.931, 8.702], [2.52, 10.304, 8.702], [0.051, 3.132, 8.771], [0.051, 8.505, 8.771], [0.669, 5.002, 8.779], [0.669, 10.375, 8.779], [3.165, 0.38, 10.229], [3.165, 5.753, 10.229], [2.543, 2.248, 10.294], [2.543, 7.621, 10.294], [0.029, 0.447, 10.305], [0.029, 5.82, 10.305], [0.58, 2.203, 10.372], [0.58, 7.576, 10.372], [0.576, 4.897, 11.818], [0.582, 10.264, 11.81], [0.033, 3.138, 11.883], [0.032, 8.508, 11.879], [2.541, 4.938, 11.878], [2.543, 10.303, 11.869], [3.167, 3.073, 11.934], [3.167, 8.438, 11.944], [0.672, 2.326, 13.417], [0.67, 7.687, 13.407], [0.057, 0.452, 13.471], [0.039, 5.809, 13.501], [2.524, 2.236, 13.44], [2.52, 7.613, 13.456], [3.079, 0.482, 13.502], [3.056, 5.855, 13.539], [3.076, 3.177, 14.939], [3.09, 8.549, 14.955], [2.503, 4.921, 15.037], [2.553, 10.307, 15.02], [0.046, 3.116, 15.184], [0.066, 8.506, 15.099], [0.66, 4.995, 15.196], [0.708, 10.391, 15.128], [3.238, 0.488, 16.456], [3.165, 5.754, 16.544], [2.499, 2.208, 16.412], [2.512, 7.584, 16.473], [5.107, 0.374, 16.732], [5.044, 5.791, 16.771], [0.637, 2.192, 16.932], [0.596, 7.608, 16.766], [9.328, 13.307, 18.577], [6.774, 13.255, 18.765], [5.346, 15.442, 18.906], [7.838, 15.468, 18.513], [6.35, 17.588, 18.784], [4.929, 19.655, 18.182], [8.836, 17.628, 18.979], [7.398, 19.699, 18.914], [5.828, 10.948, 18.994], [8.303, 11.106, 18.647], [9.712, 11.994, 20.845], [7.261, 11.941, 20.812], [5.765, 14.089, 20.886], [8.26, 14.108, 20.641], [6.804, 16.228, 20.798], [5.269, 18.42, 20.845], [9.265, 16.237, 20.93], [7.738, 18.398, 20.923], [6.328, 20.522, 20.963], [8.852, 20.532, 20.724], [5.076, 10.556, 22.912], [7.569, 10.556, 22.912], [6.073, 12.706, 22.912], [8.566, 12.706, 22.912], [7.071, 14.855, 22.912], [5.575, 17.004, 22.912], [9.564, 14.855, 22.912], [8.068, 17.004, 22.912], [6.572, 19.153, 22.912], [9.065, 19.153, 22.912], [9.73, 13.422, 24.968], [7.237, 13.422, 24.968], [5.741, 15.571, 24.968], [8.234, 15.571, 24.968], [6.738, 17.72, 24.968], [5.242, 19.87, 24.968], [9.231, 17.72, 24.968], [7.735, 19.87, 24.968], [6.24, 11.273, 24.968], [8.733, 11.273, 24.968]]}, "notes_on_the_results": {"warnings": ["The ceramic's top, from which the height is taken, is at its highest O, and 0.25 Å above the bare face's. Of the atoms in its outer 1 Å, 1 of 4 O has risen by 0.25 Å, 2 of 2 Ga have risen by 0.41 to 0.45 Å and 2 of 2 Li have sunk by 0.15 to 0.22 Å. The rest have kept their heights within 0.1 Å."]}, "run_times": ["search of a film's placings with PET-MAD (104 atoms): 102 s on 16 vCPUs (AMD EPYC).", "r²SCAN+rVV10 relaxation of a slab, 5 runs (40 to 104 atoms): 47 to 614 s each on 16 vCPUs (AMD EPYC, Intel Xeon).", "r²SCAN+rVV10 levels of a slab (104 atoms): 89 s on 16 vCPUs (AMD EPYC)."]}